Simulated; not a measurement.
{"formula": "LiFeF4", "space_group": "C2/c", "property": "effective masses", "method": {"name": "r²SCAN+U without spin–orbit coupling or phonons, as the bare bands' conductivity masses, averaged over each edge's carriers at 300 K", "program": "The DFT code and BoltzTraP2 26.3.1"}, "notes": ["A carrier's mass is the harmonic mean over directions.", "The distance to the next band is the least at one k-point, among the states within 0.1 eV of the edge.", "The moments are held in their order, which a real crystal may have lost at 300 K. Another order, even of nearly the same energy, can halve or double a heavy mass.", "Values are capped at 50 mₑ. A heavier mass is only rough, and the interpolation's noise can make it far too light.", "These masses can depend strongly on the U, and with the same U two codes differed by a quarter in one of our tests. Real carriers in such a crystal may hop as small polarons, which are left out.", "The remaining notes are on the crystal's structure and ground state.", "In our tests on five chlorides and bromides, the gap in r²SCAN with a U was up to 1.5 eV too narrow. We have tested no fluoride, whose gap may be several eV too narrow.", "r²SCAN+U can choose the wrong magnetic order, or give one to a crystal that really has none."], "caution": "Some of these results are doubtful; see the notes after them.", "values": {"electron_mass_mₑ": "over 50", "electron_masses_by_direction_mₑ": {"along c": "over 50", "along b": "over 50", "normal to the bc plane": "over 50"}, "electron_density_of_states_mass_mₑ": 29, "effective_density_of_conduction_states_at_300_K_per_cm3": 4e+21, "distance_to_the_next_conduction_band_of_its_spin_eV": 0.0, "hole_mass_mₑ": 7.6, "hole_masses_by_direction_mₑ": {"along b": 6.9, "normal to the bc plane": 7.1, "along c": 9.3}, "hole_density_of_states_mass_mₑ": 8.6, "effective_density_of_valence_states_at_300_K_per_cm3": 6.3e+20, "distance_to_the_next_valence_band_of_its_spin_eV": 0.0}, "structure": {"cell": {"a": 11.72, "b": 5.099, "c": 5.41, "beta": 91.77}, "sites": [["Li", "4e", 0, 0.5042, 0.25], ["Fe", "4c", 0.25, 0.25, 0], ["F", "8f", 0.0946, 0.3662, 0.0086], ["F", "8f", 0.2119, 0.0519, 0.7019]], "relaxed_in": "r²SCAN+U (U = 2.5 eV on Fe)", "starting_structure": "a calculated one from the Alexandria database"}, "ground_state": {"method": "r²SCAN+U", "program": "dft", "energy_above_hull_meV_per_atom": 15, "magnetic_order": "antiferromagnetic"}, "notes_on_the_results": {"notes": ["Electrons: 53 mₑ along c, 83 along b and 2900 normal to the bc plane, with a harmonic mean of 96. Their density-of-states mass, with all bands and valleys, is 29.4 mₑ. Two bands of one spin meet at the edge, to within 5 meV.", "The magnetic cell is twice as large as the crystal's primitive cell. That folds the bands, so the next band can be the same one, brought from another wavevector.", "The remaining notes are on the crystal's structure and ground state.", "The crystal lies 15 meV per atom above another structure of this formula, one from our own calculations in space group Pbcn."], "on_the_method": {"known_error": "We have no test on magnets or on bands as narrow as its electrons' and holes', whose masses depend strongly on the functional and the U, and whose real carriers often hop as small polarons."}}, "run_times": {"this_property": ["r²SCAN+U single point with band energies, 5 runs (24 atoms, 120 k-points, spin-polarised): from 19 s (bands at 66 k-points) to 95 s (bands at 320 k-points) on 16 vCPUs, summing to 4.7 min.", "BoltzTraP2, band interpolation and Boltzmann transport (24 atoms, 20 bands, 367 irreducible k-points): 13 s on 4 vCPUs (Intel Xeon).", "Together these used 76 vCPU-minutes."]}}